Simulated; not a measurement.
{"formula": "NaPuF4", "space_group": "P4/mmm", "property": "magnetic ground state among collinear orders", "method": {"name": "r²SCAN+U (U = 1 eV on Pu)", "program": "dft", "known_error": "Our tests don't give its error for the magnetic order of a compound of Np or Pu, and it can choose the wrong order, or give one to a crystal that really has none."}, "notes": ["The moments are spins alone, and a site's is that within a sphere whose radius is about 0.4 of its atom's shortest bond.", "The values with spin–orbit coupling rest on a further run, with no atom moved and the spins started along c. All the others leave it out. A small change in an actinide's spin doesn't show that the coupling matters little.", "The moments on plutonium are the spins alone, without the orbital moment, which opposes the spin and is usually as large or larger. The real moments on plutonium, and their order, may be quite different, or they may vanish. With five 5f electrons plutonium's real moment is about 1 μB at most, and with six it is zero, so a larger spin here doesn't mean a larger real moment.", "With spin–orbit coupling a gap in r²SCAN+U is usually too narrow, so it needn't be nearer the real one than the gap without."], "caution": "Some of these results are doubtful; see the notes after them.", "values": {"magnetic_order": "antiferromagnetic", "kind_of_order_is_decided_in_this_method": true, "net_moment_μB_per_formula_unit": 0.0, "site_moments_μB": {"Pu": [4.45, -4.45]}, "with_spin_orbit": {"sizes_of_spin_moments_μB": {"Pu": 4.3}}, "without_it_on_the_same_k_points": {"sizes_of_spin_moments_μB": {"Pu": 4.45}}, "list_of_orders": [{"order": "the ground state's order (spins opposed in all of the Pu–Pu pairs at 3.94 Å, all at 3.97 Å and none at 5.54 Å)", "energy_meV_per_magnetic_atom": -3.2}, {"order": "spins opposed in all of the Pu–Pu pairs at 3.94 Å, all at 3.97 Å and all at 5.54 Å", "energy_meV_per_magnetic_atom": -3.1}, {"order": "spins opposed in none of the Pu–Pu pairs at 3.94 Å, all at 3.97 Å and all at 5.54 Å", "energy_meV_per_magnetic_atom": -2.0}, {"order": "spins opposed in none of the Pu–Pu pairs at 3.94 Å, all at 3.97 Å and none at 5.54 Å", "energy_meV_per_magnetic_atom": -1.9}, {"order": "parallel spins", "energy_meV_per_magnetic_atom": 0}]}, "structure": {"cell": {"a": 3.952, "c": 5.541}, "sites": [["Na", "1a", 0, 0, 0], ["Pu", "1d", 0.5, 0.5, 0.5], ["F", "4i", 0, 0.5, 0.259]], "relaxed_in": "r²SCAN+U (U = 1 eV on Pu)", "starting_structure": "a calculated one from the Alexandria database"}, "ground_state": {"method": "r²SCAN+U", "program": "dft", "energy_above_hull_meV_per_atom": 7}, "notes_on_the_results": {"notes": ["By their coarse meshes of k-points, the list's energies can be several meV off.", "Spins are opposed in all of the Pu–Pu pairs at 3.95 Å and in none at 5.54 Å. The spins form alternating (110) layers, 2.8 Å apart.", "This is the lowest state found from eight collinear starts. The list's distances and energies, per Pu, are from rougher runs with fewer k-points, on the structure relaxed from parallel spins. With the two compared states relaxed and with the full k-points, this state lies 3.2 meV per Pu below parallel spins. The list leaves out further states, from −1.3 up.", "An order of the f orbitals strains the crystal by up to 1.0% and shifts atoms by up to 0.05 Å, which is averaged out in the structure that is given. Before that averaging, Pu has 8 F (2 at 2.35, 4 at 2.39 and 2 at 2.41 Å).", "The electrons with a U may settle in several states, and this is the lowest that a search found in this cell. The orbitals with a U have less symmetry than the starting structure, and the atoms were free to follow. A run that starts from free atoms' orbitals, with high parallel spins, ends instead in a metal. That lies 66 meV per atom above the lowest state that a search of the orbitals finds, with both on a starting guess that a learned potential had relaxed and DFT hadn't."]}}